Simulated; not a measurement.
{"formula": "Cd2GeSiP4", "space_group": "I-4", "property": "piezoelectric response", "method": {"name": "r²SCAN, from the Berry phases and stresses of strained cells, the Born charges and the vibrations at Γ, at 0 K", "program": "dft", "known_error": "In our tests of r²SCAN on three crystals like wurtzite, d₃₃ was 2 to 20% from the measured one, and a soft crystal's coefficients, or those whose electrons' and atoms' parts largely cancel, can be much further off."}, "notes": ["The coefficients are the independent ones of one domain, in Voigt's notation, with x along a and y in the plane of a and b. e is for a held strain, and d for a free crystal.", "The remaining notes are on the crystal's structure and ground state.", "The gap in r²SCAN is typically 20 to 30% too narrow, by our tests."], "caution": "Some of these results are doubtful; see the notes after them.", "values": {"largest_longitudinal_e_C_per_m2": 0.11, "largest_longitudinal_d_pC_per_N": 1.0, "largest_shear_d_pC_per_N": 3.0, "size_of_hydrostatic_d_pC_per_N": 0.0, "largest_longitudinal_g_mV_m_per_N": 9.2, "largest_thickness_coupling_k2_percent": 0.1, "largest_shear_thickness_coupling_k2_percent": 0.4, "largest_clamped_film_e31f_C_per_m2": 0.17, "largest_harvesting_figure_GPa": 0.2, "e_C_per_m2": {"e14": 0.16, "e15": 0.03, "e31": -0.01, "e36": -0.03}, "d_pC_per_N": {"d14": 3.0, "d15": 0.5, "d31": -0.1, "d36": -0.6}, "elastic_constants_GPa": {"C11": 120, "C12": 56.2, "C13": 62.7, "C33": 104, "C44": 54.7, "C66": 51.8, "C16": 0.6}}, "structure": {"cell": {"a": 5.73, "c": 10.643}, "sites": [["Cd", "2a", 0, 0, 0], ["Cd", "2c", 0, 0.5, 0.25], ["Ge", "2b", 0, 0, 0.5], ["Si", "2d", 0, 0.5, 0.75], ["P", "8g", 0.2101, 0.256, 0.628]], "relaxed_in": "r²SCAN", "starting_structure": "a calculated one from the Open Quantum Materials Database"}, "ground_state": {"method": "r²SCAN", "program": "dft", "energy_above_hull_meV_per_atom": 0, "magnetic_order": "none"}, "notes_on_the_results": {"notes": ["The longitudinal e is largest in size along (x, y, z) = (0.62, 0.53, 0.58), at +0.11 C/m². Of that, −0.74 comes from the electrons with the atoms held, and +0.85 from the atoms' shifts.", "A plate's most nearly longitudinal thickness vibration has a coupling k² of up to 0.1%, with the plate's normal along (x, y, z) = (0.65, 0.53, 0.55). Along it, the static permittivity with the cell held is 12.7, and the stiffness against stretching is 150 GPa. A shear thickness vibration's k² is up to 0.4%, with the normal along (x, y, z) = (0.77, 0.64, 0.00).", "In a film that its substrate holds in the plane, the transverse coefficient e₃₁,f, which is the charge on its faces for a stretch in the plane, is up to 0.17 C/m² in size, with the film's normal along (x, y, z) = (0.09, 1.00, 0.00). The harvesting figure e₃₁,f²/ε is up to 0.2 GPa, with the normal along (x, y, z) = (0.09, 1.00, 0.00), where the film's relative permittivity is 12.8.", "In size, the largest longitudinal d is 1.0 pC/N, along (x, y, z) = (0.62, 0.53, 0.58). The largest voltage coefficient g of a plate with electrodes on its faces, which is d over the free crystal's permittivity, both along its normal, is 9.2 mV m/N, along (x, y, z) = (0.62, 0.53, 0.58). The largest shear coefficient of any cut is 3.0 pC/N in size, with the field along (x, y, z) = (0.09, 1.00, 0.00), and the shear in the plane normal to the field. The crystal isn't polar, so an equal pressure on all sides gives no polarisation.", "The electrons' and the atoms' parts largely cancel, so e and the figures that follow from it are rough."]}, "run_times": {"this_property": ["r²SCAN DFPT Γ-point phonons, permittivity and Born charges with their ground state (8 atoms, 5×5×5 k-mesh, 6×6×6 k-mesh for the field's response in a reduced basis): 5.0 min on 16 vCPUs (AMD EPYC).", "r²SCAN single point with Berry-phase polarisation, 5 runs (8 atoms, 6×6×6 k-mesh): 47 to 83 s each on 4 vCPUs (Intel Xeon), summing to 5.5 min.", "Together these used 1.7 vCPU-hours."]}}